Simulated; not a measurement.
{"material": "amorphous SiO₂/largely crystalline HfO₂ with an oxide layer of 75% Sr and 25% Nb", "family": "dipole layers between amorphous silica and largely crystalline hafnia", "design": {"dopant": "Nb", "codopant": "Sr", "share": 75}, "added_cations_1e14_per_cm2": {"Nb": 1.81, "Sr": 5.44}, "method": "Learned potentials made this structure. NEP89 quenched the two films, and PET-MAD relaxed them, and then, with every mass set to 25 u, melted the middle of the stack at 5000 K, held it at 3200 K for 4.5 ps, cooled it to 1400 K in 9 ps and then to 100 K, and relaxed it. r²SCAN at 500 eV (PAW, Γ point, dipole correction) then relaxed it for up to 12 steps, towards 0.12 eV/Å. Atoms tagged 0 stayed where the potentials put them, and those tagged 2 moved as one body. The undoped stacks' and crystalline oxides' values were calculated beforehand in the DFT code, with the same PAW files. A threshold shift is the vacuum step of a blank, which is the same stack with a layer of HfO₂, less this stack's.", "check_against_measurements": "This method missed its check: for six elements, differences between mean shifts were 0.32 V off, where 0.25 was allowed and predicting no change gives 0.44. That supports a large change's direction, and not its size. The other quantities are unchecked. No measured shift was compared for Nb. Measured with Sr alone, in other stacks: the most negative of five caps of unknown dose (Kirsch et al., Applied Physics Letters, 2008), whose shifts were 0.25 to 0.6 V in size (Sivasubramani et al., VLSI Symposium 2007).", "limits": "There is no silicon channel, gate metal or fixed charge, and the layer was put at the interface by hand. The potentials have no explicit long-range electrostatics. PET-MAD's energies favour large dipoles more than r²SCAN's do, so it probably exaggerates differences between layers. The slab's free faces can set its gap. The melt's height is fixed by an assumed volume for each oxide, which the added thickness mostly repeats.", "note": "This is one small glass. Its step scatters from glass to glass by 0.6 to 1.2 V, depending on the layer, so only the mean of many is a prediction. A state's shares are as the DFT code divides it among the atoms, and another division would give other shares.", "zero_of_the_shifts": "The blank only adds HfO₂ to HfO₂, which should shift nothing, yet its vacuum step lies 0.26 ± 0.05 V from that of the stack with no layer, for an unknown cause. So the zero of these shifts is unsure by about that much, and those from the blank were mostly more negative than the measured ones.", "threshold_shift_of_all_cells_V": {"mean": -0.974, "standard_error": 0.083, "cells": 128, "mean_from_the_stack_with_no_layer": -0.709}, "r2SCAN": {"vacuum_step_hafnia_less_silica_eV": -0.512, "slab_gap_eV": 2.809, "highest_filled_state_shares": {"Si": 0.04, "O": 0.95, "Hf": 0.0, "Sr": 0.02, "Nb": 0.0}, "lowest_empty_state_shares": {"Si": 0.02, "O": 0.32, "Hf": 0.04, "Sr": 0.01, "Nb": 0.61}, "threshold_shift_V": -1.016, "largest_force_left_eV_per_angstrom": 0.09, "dopants": {"Nb": {"effective_coordination_number": 5.69, "oxygen_bond_angstrom": 1.995, "share_of_its_oxygens_on_Si": 0.42, "share_of_its_oxygens_on_Hf": 0.58}, "Sr": {"effective_coordination_number": 4.75, "oxygen_bond_angstrom": 2.516, "share_of_its_oxygens_on_Si": 0.77, "share_of_its_oxygens_on_Hf": 0.31}}, "Si_O_Si_bridges": 38, "oxygens_on_one_Si": 20, "O_O_bonds": 0}, "structure_from_the_learned_potentials": {"cell_angstrom": [10.5, 10.5, 29.0], "elements": "Si O O O O O O O O O Si O Si O O Si Si Si O O O O Si O O O O O Si O O Si O O O Si Si O O O O O O O O Si O Si O O Si Si Si O Si Si Si Si O O Si O O Si O O O Si O O Si O O O Hf Hf Hf O O Hf Hf O O O O Hf O O O Hf O O Hf O O O Hf O O Hf Hf Hf O Hf O O O O Hf O Hf O O O Hf Hf O O O O Hf O Hf O Hf O O O O Hf O O O O O O O Hf O O O O Hf Hf Sr Sr O Nb O O Sr O O Sr O O Sr O Sr O O O Nb", "tags": "1011111110001011000010010010010011111100010010001011111110001100110001112112111111112222111212121212212112212222211121222121221212221121112112221111111111111111111", "positions_angstrom": [[8.776, 2.698, 10.672], [1.604, 3.578, 8.54], [9.178, 1.472, 9.606], [4.534, 1.322, 10.342], [8.166, 6.778, 13.716], [8.232, 9.645, 9.721], [7.146, 7.986, 11.694], [5.93, 8.187, 14.024], [5.076, 9.255, 10.584], [5.848, 6.997, 8.903], [1.526, 3.075, 7.007], [8.261, 9.441, 5.276], [7.881, 1.835, 13.533], [1.726, 1.472, 6.942], [0.802, 6.586, 16.035], [10.062, 6.325, 17.093], [8.939, 3.014, 5.922], [4.393, 4.19, 6.949], [9.164, 0.213, 7.399], [5.529, 4.785, 5.891], [3.107, 1.1, 15.751], [5.599, 0.946, 6.105], [9.341, 0.075, 5.782], [6.251, 4.495, 18.07], [7.541, 5.536, 7.46], [2.897, 3.779, 6.344], [2.707, 0.969, 13.068], [0.413, 10.182, 5.52], [8.28, 0.438, 8.72], [2.675, 9.924, 9.872], [4.138, 5.215, 8.182], [7.196, 8.347, 5.908], [10.149, 3.556, 10.503], [8.687, 6.373, 16.211], [9.71, 8.619, 11.59], [2.178, 6.628, 10.973], [2.276, 8.661, 8.906], [3.761, 6.456, 10.454], [1.435, 9.415, 7.76], [3.192, 10.084, 5.872], [8.231, 4.339, 5.219], [1.946, 7.134, 12.434], [5.116, 2.912, 7.645], [6.744, 0.899, 8.434], [8.396, 7.026, 9.656], [7.1, 5.345, 5.901], [7.702, 2.66, 6.946], [7.386, 6.855, 8.404], [3.397, 7.74, 8.171], [7.171, 6.848, 5.221], [2.618, 2.552, 12.479], [4.302, 6.658, 8.948], [2.122, 0.504, 14.606], [8.838, 1.91, 12.146], [4.346, 10.362, 9.744], [8.372, 5.591, 14.815], [8.404, 8.317, 10.704], [1.708, 10.411, 6.503], [7.702, 8.119, 7.438], [9.097, 1.572, 5.13], [6.686, 7.192, 13.041], [5.03, 3.076, 15.603], [4.488, 10.1, 8.1], [6.295, 1.896, 7.243], [1.452, 7.645, 9.855], [1.65, 5.122, 10.672], [5.653, 8.899, 5.926], [4.717, 10.113, 6.491], [10.487, 3.394, 6.433], [2.038, 2.502, 10.919], [1.197, 3.705, 10.127], [1.437, 3.344, 13.226], [4.65, 6.032, 23.869], [9.663, 7.402, 18.274], [7.128, 4.147, 19.8], [6.089, 9.535, 22.343], [3.001, 9.393, 16.952], [6.993, 0.86, 18.117], [0.643, 1.109, 14.627], [8.104, 0.83, 19.754], [0.27, 3.117, 14.747], [1.451, 0.142, 17.64], [6.257, 2.329, 20.212], [6.25, 6.06, 20.187], [2.208, 6.034, 23.818], [0.838, 2.534, 22.337], [9.901, 9.533, 23.869], [4.974, 0.784, 22.051], [1.785, 3.664, 16.025], [1.732, 0.826, 19.54], [6.244, 9.787, 20.214], [10.223, 7.784, 22.055], [5.095, 0.354, 18.995], [4.975, 7.782, 22.056], [6.666, 7.542, 18.071], [10.224, 4.284, 22.053], [2.165, 7.729, 19.791], [2.208, 2.534, 23.811], [6.998, 4.782, 15.068], [8.755, 4.282, 23.446], [6.092, 2.533, 22.348], [3.456, 2.818, 16.816], [9.901, 6.033, 23.869], [7.889, 7.445, 19.639], [9.452, 9.525, 16.578], [4.974, 4.282, 22.055], [2.25, 0.781, 21.856], [6.603, 2.855, 13.251], [0.84, 6.034, 22.343], [2.208, 9.537, 23.816], [3.502, 4.281, 23.443], [7.459, 2.536, 23.825], [7.502, 4.279, 21.862], [3.81, 7.382, 16.769], [2.723, 5.843, 16.067], [10.373, 4.358, 19.646], [7.502, 0.789, 21.862], [0.986, 9.49, 20.233], [7.501, 7.783, 21.861], [4.649, 9.532, 23.867], [3.502, 0.782, 23.441], [0.974, 2.666, 20.155], [6.089, 6.032, 22.345], [3.636, 4.813, 17.479], [3.503, 7.782, 23.444], [7.459, 9.537, 23.816], [3.809, 6.801, 19.537], [2.252, 4.285, 21.857], [0.977, 6.052, 20.183], [8.754, 7.783, 23.445], [9.903, 2.532, 23.866], [10.223, 0.783, 22.051], [1.514, 8.23, 17.931], [3.354, 9.754, 19.279], [4.65, 2.531, 23.87], [3.878, 5.278, 14.603], [8.724, 5.569, 19.867], [5.136, 6.229, 18.266], [7.459, 6.034, 23.818], [10.349, 4.847, 17.722], [3.521, 1.823, 18.6], [2.252, 7.783, 21.861], [0.839, 9.534, 22.341], [8.755, 0.783, 23.446], [6.994, 9.183, 16.057], [7.275, 2.797, 16.628], [2.222, 9.413, 14.945], [5.365, 4.226, 13.975], [10.05, 0.748, 18.991], [9.736, 4.843, 14.42], [0.461, 0.075, 10.95], [5.94, 5.717, 12.82], [8.805, 2.408, 14.764], [5.167, 3.552, 10.39], [8.74, 2.969, 19.424], [4.042, 3.3, 12.644], [0.164, 7.752, 13.744], [7.285, 0.409, 13.936], [5.288, 10.193, 12.676], [7.451, 3.43, 10.331], [8.707, 9.324, 19.492], [4.89, 10.023, 17.18], [10.286, 9.439, 18.14]]}, "structure_after_r2SCAN": {"cell_angstrom": [10.5, 10.5, 29.0], "elements": "Si O O O O O O O O O Si O Si O O Si Si Si O O O O Si O O O O O Si O O Si O O O Si Si O O O O O O O O Si O Si O O Si Si Si O Si Si Si Si O O Si O O Si O O O Si O O Si O O O Hf Hf Hf O O Hf Hf O O O O Hf O O O Hf O O Hf O O O Hf O O Hf Hf Hf O Hf O O O O Hf O Hf O O O Hf Hf O O O O Hf O Hf O Hf O O O O Hf O O O O O O O Hf O O O O Hf Hf Sr Sr O Nb O O Sr O O Sr O O Sr O Sr O O O Nb", "tags": "1011111110001011000010010010010011111100010010001011111110001100110001112112111111112222111212121212212112212222211121222121221212221121112112221111111111111111111", "positions_angstrom": [[8.792, 2.72, 10.604], [1.604, 3.578, 8.54], [9.196, 1.473, 9.574], [4.599, 1.256, 10.373], [8.161, 6.825, 13.557], [8.188, 9.65, 9.688], [7.132, 8.059, 11.603], [5.887, 8.184, 13.902], [4.956, 9.15, 10.552], [5.848, 6.997, 8.903], [1.526, 3.075, 7.007], [8.261, 9.441, 5.276], [7.89, 1.837, 13.427], [1.726, 1.472, 6.942], [0.775, 6.636, 15.818], [10.053, 6.362, 16.882], [8.939, 3.014, 5.922], [4.393, 4.19, 6.949], [9.164, 0.213, 7.399], [5.529, 4.785, 5.891], [3.065, 1.188, 15.548], [5.599, 0.946, 6.105], [9.341, 0.075, 5.782], [6.19, 4.593, 17.813], [7.541, 5.536, 7.46], [2.897, 3.779, 6.344], [2.734, 0.982, 12.894], [0.413, 10.182, 5.52], [8.28, 0.438, 8.72], [2.634, 9.978, 9.849], [4.138, 5.215, 8.182], [7.196, 8.347, 5.908], [10.16, 3.576, 10.469], [8.677, 6.364, 16.017], [9.726, 8.689, 11.526], [2.183, 6.63, 11.007], [2.255, 8.672, 8.926], [3.757, 6.438, 10.473], [1.435, 9.415, 7.76], [3.192, 10.084, 5.872], [8.231, 4.339, 5.219], [1.934, 7.096, 12.482], [5.116, 2.912, 7.645], [6.744, 0.899, 8.434], [8.422, 7.027, 9.635], [7.1, 5.345, 5.901], [7.702, 2.66, 6.946], [7.386, 6.855, 8.404], [3.38, 7.741, 8.202], [7.171, 6.848, 5.221], [2.662, 2.568, 12.348], [4.297, 6.662, 8.97], [2.108, 0.549, 14.416], [8.873, 1.926, 12.069], [4.314, 10.326, 9.736], [8.387, 5.608, 14.607], [8.424, 8.341, 10.658], [1.708, 10.411, 6.503], [7.702, 8.119, 7.438], [9.097, 1.572, 5.13], [6.667, 7.216, 12.913], [5.043, 3.125, 15.445], [4.488, 10.1, 8.1], [6.295, 1.896, 7.243], [1.463, 7.664, 9.905], [1.639, 5.142, 10.661], [5.653, 8.899, 5.926], [4.717, 10.113, 6.491], [10.487, 3.394, 6.433], [2.075, 2.505, 10.805], [1.204, 3.733, 10.105], [1.48, 3.366, 13.081], [4.589, 6.11, 23.601], [9.655, 7.457, 18.048], [7.05, 4.233, 19.542], [6.028, 9.613, 22.075], [2.997, 9.46, 16.757], [6.971, 0.905, 17.865], [0.614, 1.12, 14.35], [8.073, 0.897, 19.493], [0.262, 3.142, 14.564], [1.405, 0.194, 17.377], [6.177, 2.396, 19.931], [6.183, 6.146, 19.923], [2.148, 6.112, 23.55], [0.778, 2.612, 22.07], [9.84, 9.612, 23.601], [4.913, 0.863, 21.784], [1.745, 3.72, 15.824], [1.664, 0.905, 19.272], [6.198, 9.856, 19.953], [10.162, 7.862, 21.787], [5.055, 0.458, 18.772], [4.914, 7.861, 21.788], [6.637, 7.621, 17.811], [10.164, 4.363, 21.785], [2.083, 7.777, 19.538], [2.148, 2.612, 23.543], [7.018, 4.792, 14.859], [8.694, 4.36, 23.178], [6.031, 2.612, 22.08], [3.427, 2.913, 16.604], [9.84, 6.111, 23.601], [7.841, 7.525, 19.382], [9.477, 9.507, 16.263], [4.914, 4.361, 21.787], [2.189, 0.86, 21.588], [6.601, 2.816, 13.105], [0.779, 6.113, 22.075], [2.148, 9.616, 23.548], [3.442, 4.36, 23.176], [7.399, 2.615, 23.557], [7.442, 4.357, 21.594], [3.793, 7.466, 16.513], [2.709, 5.933, 15.797], [10.302, 4.417, 19.414], [7.441, 0.867, 21.594], [0.928, 9.563, 19.957], [7.44, 7.862, 21.593], [4.589, 9.611, 23.599], [3.442, 0.86, 23.173], [0.89, 2.725, 19.903], [6.028, 6.111, 22.077], [3.589, 4.918, 17.225], [3.443, 7.86, 23.177], [7.398, 9.615, 23.548], [3.749, 6.908, 19.277], [2.192, 4.363, 21.589], [0.907, 6.118, 19.926], [8.693, 7.861, 23.177], [9.842, 2.61, 23.598], [10.162, 0.861, 21.783], [1.482, 8.287, 17.676], [3.31, 9.85, 19.009], [4.589, 2.609, 23.602], [3.904, 5.292, 14.397], [8.651, 5.636, 19.592], [5.082, 6.332, 18.013], [7.399, 6.113, 23.55], [10.34, 4.885, 17.499], [3.449, 1.916, 18.368], [2.191, 7.861, 21.593], [0.778, 9.612, 22.073], [8.694, 0.861, 23.178], [6.976, 9.284, 15.862], [7.289, 2.872, 16.479], [2.205, 9.464, 14.752], [5.39, 4.245, 13.81], [9.997, 0.822, 18.677], [9.728, 4.841, 14.182], [0.482, 0.196, 11.032], [5.958, 5.736, 12.647], [8.799, 2.422, 14.659], [5.208, 3.517, 10.3], [8.656, 3.039, 19.146], [4.076, 3.315, 12.503], [0.127, 7.93, 13.708], [7.334, 0.392, 13.809], [5.312, 10.213, 12.58], [7.48, 3.452, 10.224], [8.672, 9.393, 19.213], [4.867, 10.131, 16.95], [10.258, 9.493, 17.86]]}, "run_times": ["melt and quench of 2 cells with the learned potential PET-MAD, 64 runs (163 atoms): 3,030 to 8,620 s each on 4 vCPUs (AMD EPYC, Intel Xeon).", "r²SCAN relaxation, 128 runs (163 atoms): 146 to 1,236 s each on 16 vCPUs (AMD EPYC, Intel Xeon).", "HSE06 single point, 4 runs (163 atoms): 432 to 804 s each on 16 vCPUs (AMD EPYC)."]}